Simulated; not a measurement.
{"series": "Responses to fields and strains: HfO2 with n Si on cation sites and n Ce on cation sites, in a cell of 32 formula units, stress-free", "what_changes": "the number n", "about": "These values are gathered from the members' own records, and the series may have further members that aren't given here. A pair of members is compared in the methods that have both. The methods disagree on it if two put it in opposite orders, each by more than any stated margin, and it's otherwise too close to tell if one is within that margin. Signs are counted likewise. A percentage is null where the mean size is within the margin. Agreement between methods doesn't show that they're right.", "quantities": [{"quantity": "the polar phase's mean static permittivity", "methods_and_checks": ["DFT, for one domain at 0 K, from structures that the learned potential PET-MAD proposed. Each functional has its own relaxations. Against measurements, the static permittivity of stress-free cells in r²SCAN+rVV10 had errors of −31 to +145% (8 values) in HfO2 and its alloys and −11 to +27% (6 values) in ZrO2 and its alloys."], "members": [{"member": "n = 0 (Hf32O64)", "r²SCAN+rVV10": 20.9, "r²SCAN": 21.6, "PBEsol": 22.3, "LDA": 21.1, "HSE06": 20.8}, {"member": "n = 1 (Hf30SiCeO64)", "r²SCAN+rVV10": 22.3, "r²SCAN": 23.6, "PBEsol": 23.6, "LDA": 22.3, "HSE06": 24.0}, {"member": "n = 2 (Hf28Si2Ce2O64)", "r²SCAN+rVV10": 24.3, "PBEsol": 25.4, "LDA": 23.7}], "agreement": {"margin": 0.2, "all methods": {"on_each_member's_sign": {"agree": 3, "disagree": 0}, "on_each_pair's_order": {"agree": 3, "disagree": 0}}, "PBEsol against r²SCAN+rVV10": {"on_each_member's_sign": {"agree": 3, "disagree": 0}, "on_each_pair's_order": {"agree": 3, "disagree": 0}, "mean_difference": 1.27, "mean_absolute_difference_as_percent_of_the_mean_size": 5.6, "mean_absolute_difference_in_changes_between_members_as_percent_of_their_mean_size": 8.8}, "LDA against r²SCAN+rVV10": {"on_each_member's_sign": {"agree": 3, "disagree": 0}, "on_each_pair's_order": {"agree": 3, "disagree": 0}, "mean_difference": -0.133, "mean_absolute_difference_as_percent_of_the_mean_size": 1.2, "mean_absolute_difference_in_changes_between_members_as_percent_of_their_mean_size": 23.5}, "r²SCAN against r²SCAN+rVV10": {"on_each_member's_sign": {"agree": 2, "disagree": 0}, "on_each_pair's_order": {"agree": 1, "disagree": 0}, "mean_difference": 1.0, "mean_absolute_difference_as_percent_of_the_mean_size": 4.6, "mean_absolute_difference_in_changes_between_members_as_percent_of_their_mean_size": 42.9}, "HSE06 against r²SCAN+rVV10": {"on_each_member's_sign": {"agree": 2, "disagree": 0}, "on_each_pair's_order": {"agree": 1, "disagree": 0}, "mean_difference": 0.8, "mean_absolute_difference_as_percent_of_the_mean_size": 4.2, "mean_absolute_difference_in_changes_between_members_as_percent_of_their_mean_size": 128.6}}}, {"quantity": "the polar phase's e33, in C/m²", "methods_and_checks": ["DFT, for one domain at 0 K, from structures that the learned potential PET-MAD proposed. Each functional has its own relaxations. Signs are for an axis along the polarisation, as counted from the fluorite structure. This quantity wasn't checked against measurements in HfO2 or ZrO2."], "members": [{"member": "n = 0 (Hf32O64)", "r²SCAN+rVV10": -1.4, "r²SCAN": -1.27, "PBEsol": -1.34, "LDA": -1.47, "HSE06": -1.3}, {"member": "n = 1 (Hf30SiCeO64)", "r²SCAN+rVV10": -1.56, "r²SCAN": -1.46, "PBEsol": -1.5, "LDA": -1.6, "HSE06": -1.44}, {"member": "n = 2 (Hf28Si2Ce2O64)", "r²SCAN+rVV10": -2.07, "PBEsol": -1.95, "LDA": -1.87}], "agreement": {"margin": 0.015, "all methods": {"on_each_member's_sign": {"agree": 3, "disagree": 0}, "on_each_pair's_order": {"agree": 3, "disagree": 0}}, "PBEsol against r²SCAN+rVV10": {"on_each_member's_sign": {"agree": 3, "disagree": 0}, "on_each_pair's_order": {"agree": 3, "disagree": 0}, "mean_difference": 0.08, "mean_absolute_difference_as_percent_of_the_mean_size": 4.8, "mean_absolute_difference_in_changes_between_members_as_percent_of_their_mean_size": 9.0}, "LDA against r²SCAN+rVV10": {"on_each_member's_sign": {"agree": 3, "disagree": 0}, "on_each_pair's_order": {"agree": 3, "disagree": 0}, "mean_difference": 0.03, "mean_absolute_difference_as_percent_of_the_mean_size": 6.2, "mean_absolute_difference_in_changes_between_members_as_percent_of_their_mean_size": 40.3}, "r²SCAN against r²SCAN+rVV10": {"on_each_member's_sign": {"agree": 2, "disagree": 0}, "on_each_pair's_order": {"agree": 1, "disagree": 0}, "mean_difference": 0.115, "mean_absolute_difference_as_percent_of_the_mean_size": 7.8, "mean_absolute_difference_in_changes_between_members_as_percent_of_their_mean_size": 18.7}, "HSE06 against r²SCAN+rVV10": {"on_each_member's_sign": {"agree": 2, "disagree": 0}, "on_each_pair's_order": {"agree": 1, "disagree": 0}, "mean_difference": 0.11, "mean_absolute_difference_as_percent_of_the_mean_size": 7.4, "mean_absolute_difference_in_changes_between_members_as_percent_of_their_mean_size": 12.5}}}, {"quantity": "the polar phase's d33 with its plane clamped, in pm/V", "methods_and_checks": ["DFT, for one domain at 0 K, from structures that the learned potential PET-MAD proposed. Each functional has its own relaxations. Signs are for an axis along the polarisation, as counted from the fluorite structure. This quantity wasn't checked against measurements in HfO2 or ZrO2."], "members": [{"member": "n = 0 (Hf32O64)", "r²SCAN+rVV10": -3.42, "r²SCAN": -3.1, "PBEsol": -3.42, "LDA": -3.64, "HSE06": -3.11}, {"member": "n = 1 (Hf30SiCeO64)", "note": "Its own record lists a doubt. The polar phase's softest strain has a modulus of 82 GPa in r²SCAN+rVV10, 70 GPa in r²SCAN, 76 GPa in PBEsol, 88 GPa in LDA and 50 GPa in HSE06, so the constants d that involve it are uncertain.", "r²SCAN+rVV10": -3.94, "r²SCAN": -3.68, "PBEsol": -3.93, "LDA": -4.05, "HSE06": -3.59}, {"member": "n = 2 (Hf28Si2Ce2O64)", "r²SCAN+rVV10": -6.04, "PBEsol": -5.88, "LDA": -5.37}], "agreement": {"margin": 0.05, "all methods": {"on_each_member's_sign": {"agree": 3, "disagree": 0}, "on_each_pair's_order": {"agree": 3, "disagree": 0}}, "PBEsol against r²SCAN+rVV10": {"on_each_member's_sign": {"agree": 3, "disagree": 0}, "on_each_pair's_order": {"agree": 3, "disagree": 0}, "mean_difference": 0.0567, "mean_absolute_difference_as_percent_of_the_mean_size": 1.3, "mean_absolute_difference_in_changes_between_members_as_percent_of_their_mean_size": 6.1}, "LDA against r²SCAN+rVV10": {"on_each_member's_sign": {"agree": 3, "disagree": 0}, "on_each_pair's_order": {"agree": 3, "disagree": 0}, "mean_difference": 0.113, "mean_absolute_difference_as_percent_of_the_mean_size": 7.5, "mean_absolute_difference_in_changes_between_members_as_percent_of_their_mean_size": 34.0}, "r²SCAN against r²SCAN+rVV10": {"on_each_member's_sign": {"agree": 2, "disagree": 0}, "on_each_pair's_order": {"agree": 1, "disagree": 0}, "mean_difference": 0.29, "mean_absolute_difference_as_percent_of_the_mean_size": 7.9, "mean_absolute_difference_in_changes_between_members_as_percent_of_their_mean_size": 11.5}, "HSE06 against r²SCAN+rVV10": {"on_each_member's_sign": {"agree": 2, "disagree": 0}, "on_each_pair's_order": {"agree": 1, "disagree": 0}, "mean_difference": 0.33, "mean_absolute_difference_as_percent_of_the_mean_size": 9.0, "mean_absolute_difference_in_changes_between_members_as_percent_of_their_mean_size": 7.7}}}, {"quantity": "the tetragonal phase's mean static permittivity", "methods_and_checks": ["DFT, for one domain at 0 K, from structures that the learned potential PET-MAD proposed. Each functional has its own relaxations. Against measurements, the static permittivity of stress-free cells in r²SCAN+rVV10 had errors of −31 to +145% (8 values) in HfO2 and its alloys and −11 to +27% (6 values) in ZrO2 and its alloys."], "members": [{"member": "n = 0 (Hf32O64)", "r²SCAN+rVV10": 79.6, "r²SCAN": 122.1, "PBEsol": 85.4, "LDA": 56.2, "HSE06": 81.3}, {"member": "n = 1 (Hf30SiCeO64)", "note": "In every method the tetragonal cell has distorted with the cell's own period, and only 30 to 47% of the Hf and Zr that could have eight bonds keep them. That can halve its permittivity.", "r²SCAN+rVV10": 29.5, "r²SCAN": 28.3, "PBEsol": 28.5, "LDA": 29.5, "HSE06": 26.0}, {"member": "n = 2 (Hf28Si2Ce2O64)", "note": "In every method the tetragonal cell has distorted with the cell's own period, and only 43 to 54% of the Hf and Zr that could have eight bonds keep them. That can halve its permittivity. In r²SCAN+rVV10 the tetragonal cell would deform if it were wholly free, so its permittivity is only that of a held cell. The other methods weren't tested for that. The tetragonal phase's ions don't respond linearly to fields of ±1 MV/cm in r²SCAN+rVV10, so its linear values may hold only for much smaller ones.", "PBEsol": 50.5, "LDA": 35.9, "HSE06": 36.2}]}, {"quantity": "the monoclinic phase's mean static permittivity", "methods_and_checks": ["DFT, for one domain at 0 K, from structures that the learned potential PET-MAD proposed. Each functional has its own relaxations. Against measurements, the static permittivity of stress-free cells in r²SCAN+rVV10 had errors of −31 to +145% (8 values) in HfO2 and its alloys and −11 to +27% (6 values) in ZrO2 and its alloys."], "members": [{"member": "n = 0 (Hf32O64)", "r²SCAN+rVV10": 17.3, "r²SCAN": 17.6, "PBEsol": 18.2, "LDA": 17.5, "HSE06": 17.0}, {"member": "n = 1 (Hf30SiCeO64)", "r²SCAN+rVV10": 17.7, "r²SCAN": 18.0, "PBEsol": 18.8, "LDA": 18.2, "HSE06": 17.3}, {"member": "n = 2 (Hf28Si2Ce2O64)", "r²SCAN+rVV10": 18.2, "r²SCAN": 18.5, "PBEsol": 18.8, "LDA": 18.5, "HSE06": 17.8}], "agreement": {"margin": 0.2, "all methods": {"on_each_member's_sign": {"agree": 3, "disagree": 0}, "on_each_pair's_order": {"agree": 2, "disagree": 0, "too_close_to_tell": 1}}, "r²SCAN against r²SCAN+rVV10": {"on_each_member's_sign": {"agree": 3, "disagree": 0}, "on_each_pair's_order": {"agree": 3, "disagree": 0}, "mean_difference": 0.3, "mean_absolute_difference_as_percent_of_the_mean_size": 1.7, "mean_absolute_difference_in_changes_between_members_as_percent_of_their_mean_size": 0.0}, "PBEsol against r²SCAN+rVV10": {"on_each_member's_sign": {"agree": 3, "disagree": 0}, "on_each_pair's_order": {"agree": 2, "disagree": 0, "too_close_to_tell": 1}, "mean_difference": 0.867, "mean_absolute_difference_as_percent_of_the_mean_size": 4.9, "mean_absolute_difference_in_changes_between_members_as_percent_of_their_mean_size": 55.6}, "LDA against r²SCAN+rVV10": {"on_each_member's_sign": {"agree": 3, "disagree": 0}, "on_each_pair's_order": {"agree": 3, "disagree": 0}, "mean_difference": 0.333, "mean_absolute_difference_as_percent_of_the_mean_size": 1.9, "mean_absolute_difference_in_changes_between_members_as_percent_of_their_mean_size": 33.3}, "HSE06 against r²SCAN+rVV10": {"on_each_member's_sign": {"agree": 3, "disagree": 0}, "on_each_pair's_order": {"agree": 3, "disagree": 0}, "mean_difference": -0.367, "mean_absolute_difference_as_percent_of_the_mean_size": 2.1, "mean_absolute_difference_in_changes_between_members_as_percent_of_their_mean_size": 11.1}}}]}